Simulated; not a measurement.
{"formula": "NaBiCu2O4", "space_group": "P4/nmm", "property": "refractive index and optical absorption", "method": {"name": "r²SCAN by independent particles, moved to HSE06's gap, without excitons, local fields, phonons or spin–orbit coupling", "program": "dft", "known_error": "We have no test on magnets, and in our tests on 54 other crystals with direct gaps over 1.2 eV, it missed the refractive index measured below the gap by 3% on average."}, "notes": ["The onsets share the error of HSE06's gap. In our tests on nine magnetic oxides of copper, HSE06's gap was always wider than the measured one, by 1.4 eV on average.", "The remaining notes are on the crystal's structure and ground state.", "r²SCAN binds monovalent Cu in oxides too weakly against divalent Cu and the metal, by about 0.1 eV for each Cu atom in our test against measurement. So it makes Cu₂O unstable against CuO and Cu, though the real one is stable.", "r²SCAN can choose the wrong magnetic order, or give one to a crystal that really has none."], "caution": "Some of these results are doubtful; see the notes after them.", "structure": {"origin_choice": 2, "cell": {"a": 7.296, "c": 4.168}, "sites": [["Na", "2a", 0.75, 0.25, 0], ["Bi", "2c", 0.25, 0.25, 0.0708], ["Cu", "4e", 0, 0, 0.5], ["O", "8i", 0.25, 0.5055, 0.3384]], "relaxed_in": "r²SCAN", "starting_structure": "a calculated one, made by putting other elements into a structure from the Materials Project or the Crystallography Open Database and relaxing it with the learned potential PET-OMat"}, "values": {"refractive_index_at_long_wavelengths": 2.26, "electronic_permittivity": 5.1, "refractive_index_at_589_nm": 2.45, "refractive_index_at_589_nm_by_polarisation": {"across c": 2.64, "along c": 2.03}, "birefringence_at_long_wavelengths": 0.417, "birefringence_at_589_nm": 0.607, "abbe_number": 5.6, "onset_of_direct_absorption_at_1_per_μm_eV": 2.87, "onset_above_band_gap_eV": 0.17, "onset_of_direct_absorption_at_10_per_μm_eV": 2.87, "direct_absorption_at_589_nm_per_μm": 0, "efficiency_of_an_ideal_solar_cell_0.5_μm_thick_by_direct_absorption_percent": 5.7}, "ground_state": {"method": "r²SCAN", "program": "dft", "energy_above_hull_meV_per_atom": 32, "magnetic_order": "antiferromagnetic"}, "notes_on_the_results": {"notes": ["Every transition is moved up by 2.14 eV, which makes the least direct gap 2.87 eV, as in HSE06. The band gap in HSE06 is 2.69 eV, and without phonons nothing is absorbed between the two.", "The transition across r²SCAN's least direct gap is weak: its Kane energy 2|p|²/m is 0.76 eV, as a mean over polarisations (1.1 across c and 0.00 along c). Several states lie at each end, and the Kane energy is summed over those at one end. The first transition at that point whose mean Kane energy is 1 eV or more lies 1.51 eV higher. But absorption is strong just above that gap, so the transition across the least direct gap doesn't describe the edge.", "Some polarisation reaches 1 per μm at 2.87 eV, and at 3.25 eV all of them do, a spread of 0.38 eV. By axis, it is first reached at 2.87 eV across c and 3.25 eV along c.", "Up to 10 eV, the mean ε₂, smoothed by 0.1 eV, has 5 peaks, of which the lowest in energy and the most prominent are 5.2 at 3.0 eV, 4.0 at 4.3 eV, 4.8 at 6.2 eV and 6.0 at 7.2 eV.", "Sunlight (AM1.5G) offers 4.1 mA/cm² above the band gap of 2.69 eV, of which a film 500 nm thick on a mirror, with no reflection at its front, absorbs 2.6 by direct transitions. With only the radiative loss of a perfect absorber with that gap, a film's efficiency would be 5.7%. That is as uncertain as the absorption near the edge.", "The shift exceeds the gap that it corrects, so the strength of the absorption near the edge is uncertain. Where that absorption is strong, the index is uncertain too, even at long wavelengths. In a magnet one shift for all transitions is crude, and those within an ion's own shell, which colour many such crystals, are missing. If p, d or f levels of Bi form a band edge, spin–orbit coupling mixes them, which can brighten a weak or forbidden transition, though not one that parity forbids, and can shrink the spread between polarisations.", "The remaining notes are on the crystal's structure and ground state.", "The ground state's band edges weren't searched for again with spin–orbit coupling, so its gap with that may be too wide.", "Without a U, the gap in r²SCAN of a compound with moments on an open d shell can be several times too narrow."]}, "run_times": {"this_property": ["HSE06 single point with band energies (32 atoms, 3×3×3 k-mesh, bands at 6 k-points, spin-polarised): 83 s on 32 vCPUs (Intel Xeon).", "r²SCAN single point with independent-particle optics (32 atoms, 5×5×5 k-mesh, 267 bands, k·p interpolation between the k-points, spin-polarised): 99 s on 16 vCPUs (Intel Xeon).", "r²SCAN single point with independent-particle optics (32 atoms, 5×5×5 k-mesh, 1 k-point for the optics, 41 empty bands, spin-polarised): 50 s on 16 vCPUs (Intel Xeon).", "Together these used 84 vCPU-minutes."]}}